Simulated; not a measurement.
{"material": "amorphous SiO₂/largely crystalline HfO₂ with an oxide layer of 75% Sm and 25% P", "family": "dipole layers between amorphous silica and largely crystalline hafnia", "design": {"dopant": "Sm", "codopant": "P", "share": 25}, "added_cations_1e14_per_cm2": {"P": 1.81, "Sm": 5.44}, "method": "Learned potentials made this structure. NEP89 quenched the two films, and PET-MAD relaxed them, and then, with every mass set to 25 u, melted the middle of the stack at 5000 K, held it at 3200 K for 4.5 ps, cooled it to 1400 K in 9 ps and then to 100 K, and relaxed it. r²SCAN in our DFT code at 500 eV (PAW, Γ point, dipole correction) then relaxed it for up to 12 steps, towards 0.12 eV/Å. Atoms tagged 0 stayed where the potentials put them, and those tagged 2 moved as one body. The undoped stacks' and crystalline oxides' values were calculated beforehand in our DFT code, with the same PAW files. A threshold shift is the vacuum step of a blank, which is the same stack with a layer of HfO₂, less this stack's. The learned potential is poor for open 4f shells, so it melted Y in place of Sm, and only the DFT relaxation tells the two apart. There Sm is trivalent, with its 4f electrons held in the core, so their levels are left out of the gap. In trials with P alone, no chain of bonds joined the silica to the hafnia in 3 of 16 cells. The shift of such a cell is that of two separate faces with the oxide between them, and not of a bonded gate stack.", "check_against_measurements": "This method missed its check: for six elements, differences between mean shifts were 0.32 V off, where 0.25 was allowed and predicting no change gives 0.44. That supports a large change's direction, and not its size. The other quantities are unchecked. No measured shift was compared for P. No measured shift was compared for Sm.", "limits": "There is no silicon channel, gate metal or fixed charge, and the layer was put at the interface by hand. The potentials have no explicit long-range electrostatics. PET-MAD's energies favour large dipoles more than r²SCAN's do, so it probably exaggerates differences between layers. The slab's free faces can set its gap. The melt's height is fixed by an assumed volume for each oxide, which the added thickness mostly repeats.", "note": "This is one small glass. Its step scatters from glass to glass by 0.6 to 1.2 V, depending on the layer, so only the mean of many is a prediction. A state's shares are as our DFT code divides it among the atoms, and another division would give other shares.", "caution": "Some of these results are doubtful; see the notes after them.", "zero_of_the_shifts": "The blank only adds HfO₂ to HfO₂, which should shift nothing, yet its vacuum step lies 0.26 ± 0.05 V from that of the stack with no layer, for an unknown cause. So the zero of these shifts is unsure by about that much, and those from the blank were mostly more negative than the measured ones.", "threshold_shift_of_all_cells_V": {"mean": -0.531, "standard_error": 0.08, "cells": 126, "mean_from_the_stack_with_no_layer": -0.278}, "r2SCAN": {"vacuum_step_hafnia_less_silica_eV": -1.251, "slab_gap_eV": 3.606, "highest_filled_state_shares": {"O": 0.95, "Si": 0.0, "Hf": 0.02, "Sm": 0.03, "P": 0.0}, "lowest_empty_state_shares": {"O": 0.39, "Si": 0.0, "Hf": 0.61, "Sm": 0.0, "P": 0.0}, "threshold_shift_V": -0.445, "largest_force_left_eV_per_angstrom": 0.183, "dopants": {"P": {"effective_coordination_number": 3.91, "oxygen_bond_angstrom": 1.537, "share_of_its_oxygens_on_Si": 0.12, "share_of_its_oxygens_on_Hf": 0.5}, "Sm": {"effective_coordination_number": 5.39, "oxygen_bond_angstrom": 2.339, "share_of_its_oxygens_on_Si": 0.15, "share_of_its_oxygens_on_Hf": 0.69}}, "Si_O_Si_bridges": 44, "oxygens_on_one_Si": 7, "O_O_bonds": 0}, "structure_from_the_learned_potentials": {"cell_angstrom": [10.5, 10.5, 30.0], "elements": "O O O O O Si Si O O O O O O O Si O O Si O O O Si Si Si Si O O Si O O O Si O Si O O O O O O O Si O O O Si O Si O O Si Si O O Si O Si O O Si Si O O O Si O Si O O Si O Si O O O O Hf Hf O Hf Hf O O O O O O O O Hf O O Hf Hf O Hf O Hf Hf O O O Hf O Hf Hf O Hf O Hf O O O O Hf O Hf Hf O Hf O Hf O Hf O O O O O O O O O O O O O O O Hf Hf Hf O O O O O O Sm O Sm O Sm Sm O O P Sm O O Sm P O O O O", "tags": "0001000011000001111000010111010011111001001001101011111011010011100111102112122122111112222121222111112112221121221212221112111222121122212121121111111111111111111111", "positions_angstrom": [[8.595, 2.858, 5.384], [7.49, 2.323, 7.694], [4.572, 2.184, 7.979], [5.701, 6.633, 16.474], [8.938, 7.068, 8.636], [7.246, 3.088, 6.285], [4.482, 1.883, 6.39], [7.182, 4.684, 6.568], [7.529, 3.714, 12.008], [4.86, 0.236, 9.558], [0.291, 10.341, 8.049], [3.583, 8.041, 5.932], [9.866, 8.601, 6.343], [5.073, 6.066, 6.496], [10.054, 2.414, 5.986], [10.125, 4.177, 11.705], [4.833, 7.567, 12.486], [4.719, 1.81, 9.527], [3.304, 2.195, 10.575], [5.875, 2.416, 5.706], [7.478, 7.368, 6.534], [3.532, 6.531, 6.536], [8.811, 2.454, 8.616], [5.652, 8.4, 11.374], [6.568, 6.095, 7.071], [8.68, 3.716, 9.566], [2.514, 10.148, 10.464], [3.491, 3.816, 11.259], [2.935, 6.519, 8.057], [3.581, 4.72, 9.92], [10.207, 0.818, 5.648], [3.209, 9.513, 6.52], [4.802, 3.732, 12.192], [10.115, 10.319, 11.966], [3.076, 0.755, 12.884], [2.174, 4.211, 12.074], [8.959, 1.142, 9.501], [2.65, 5.409, 5.723], [6.499, 6.269, 8.692], [5.93, 2.484, 10.325], [4.184, 0.282, 6.144], [2.167, 3.931, 6.264], [1.15, 5.585, 10.013], [8.343, 9.506, 8.161], [10.048, 2.59, 7.596], [7.692, 6.785, 9.692], [5.065, 8.687, 14.776], [9.527, 10.202, 9.058], [8.314, 5.861, 10.836], [0.786, 3.398, 5.56], [4.087, 7.721, 13.956], [2.327, 0.854, 11.519], [9.936, 9.536, 10.494], [4.515, 8.362, 10.197], [0.9, 5.176, 11.608], [2.064, 4.099, 7.898], [3.725, 9.583, 9.575], [1.106, 1.913, 15.004], [1.741, 9.798, 5.924], [8.673, 4.321, 11.052], [8.673, 8.107, 7.367], [3.147, 9.31, 8.122], [0.148, 9.475, 13.245], [6.184, 9.767, 12.045], [7.184, 0.201, 12.935], [3.262, 2.797, 5.859], [2.335, 5.307, 8.969], [6.998, 7.906, 10.613], [7.473, 10.059, 14.386], [6.171, 2.864, 11.925], [8.646, 0.478, 12.263], [0.245, 10.005, 6.459], [3.951, 2.761, 24.549], [5.125, 2.655, 20.991], [7.939, 5.212, 17.568], [1.51, 2.761, 24.61], [8.909, 1.222, 20.396], [2.659, 4.51, 24.184], [9.159, 8.01, 22.595], [0.712, 9.76, 18.746], [0.071, 6.259, 23.085], [9.2, 9.765, 24.545], [5.502, 4.509, 18.912], [2.752, 3.061, 20.275], [10.15, 7.938, 18.764], [4.763, 9.821, 20.856], [8.167, 3.12, 19.894], [9.199, 2.764, 24.548], [6.758, 2.762, 24.602], [2.658, 1.01, 24.183], [6.439, 1.012, 22.784], [10.492, 6.397, 21.012], [7.905, 4.512, 24.176], [4.236, 4.482, 20.411], [1.51, 9.758, 24.608], [0.072, 2.762, 23.079], [9.162, 1.018, 22.592], [1.146, 2.593, 19.095], [3.728, 1.197, 20.52], [7.308, 8.542, 19.921], [1.937, 0.672, 19.702], [10.057, 1.092, 18.733], [2.658, 8.009, 24.185], [4.468, 0.7, 18.64], [1.196, 6.453, 18.891], [5.32, 6.262, 23.075], [6.435, 4.512, 22.786], [7.906, 8.011, 24.177], [6.963, 9.211, 17.243], [6.896, 8.457, 15.466], [3.911, 1.012, 22.598], [4.28, 6.157, 14.432], [6.759, 6.263, 24.601], [3.952, 9.764, 24.555], [9.068, 7.878, 20.486], [3.91, 8.016, 22.598], [3.802, 7.844, 20.407], [7.908, 1.012, 24.175], [1.187, 1.011, 22.794], [0.074, 9.76, 23.078], [2.887, 5.986, 19.929], [9.354, 4.589, 20.505], [3.612, 0.443, 16.283], [5.321, 2.762, 23.076], [6.363, 1.622, 12.911], [0.47, 3.079, 17.305], [2.096, 8.395, 19.447], [1.185, 4.513, 22.798], [1.512, 6.26, 24.616], [3.954, 6.262, 24.552], [9.975, 9.813, 20.75], [6.759, 9.763, 24.603], [1.594, 6.044, 17.088], [5.164, 6.311, 20.97], [9.156, 4.518, 22.593], [3.908, 4.516, 22.595], [9.2, 6.261, 24.557], [8.073, 6.074, 20.223], [1.187, 8.006, 22.796], [6.106, 9.76, 18.925], [5.32, 9.763, 23.08], [8.413, 4.991, 15.691], [10.428, 2.644, 20.946], [6.436, 8.013, 22.786], [10.353, 5.181, 15.098], [0.439, 4.585, 19.295], [0.722, 1.042, 11.627], [2.544, 8.169, 14.176], [6.468, 6.458, 18.72], [4.109, 4.557, 16.204], [0.263, 7.32, 14.33], [5.383, 2.122, 16.891], [1.753, 4.109, 15.948], [2.132, 0.015, 14.731], [6.393, 4.811, 15.001], [8.406, 7.138, 15.1], [4.073, 1.481, 17.274], [9.987, 1.494, 16.266], [2.938, 2.453, 17.66], [4.885, 8.068, 18.821], [7.0, 3.102, 17.982], [5.122, 5.483, 15.581], [0.733, 6.446, 12.514], [7.28, 0.833, 19.332], [8.33, 2.984, 16.146], [0.71, 10.036, 16.786]]}, "structure_after_r2SCAN": {"cell_angstrom": [10.5, 10.5, 30.0], "elements": "O O O O O Si Si O O O O O O O Si O O Si O O O Si Si Si Si O O Si O O O Si O Si O O O O O O O Si O O O Si O Si O O Si Si O O Si O Si O O Si Si O O O Si O Si O O Si O Si O O O O Hf Hf O Hf Hf O O O O O O O O Hf O O Hf Hf O Hf O Hf Hf O O O Hf O Hf Hf O Hf O Hf O O O O Hf O Hf Hf O Hf O Hf O Hf O O O O O O O O O O O O O O O Hf Hf Hf O O O O O O Sm O Sm O Sm Sm O O P Sm O O Sm P O O O O", "tags": "0001000011000001111000010111010011111001001001101011111011010011100111102112122122111112222121222111112112221121221212221112111222121122212121121111111111111111111111", "positions_angstrom": [[8.595, 2.858, 5.384], [7.49, 2.323, 7.694], [4.572, 2.184, 7.979], [5.748, 6.614, 16.107], [8.938, 7.068, 8.636], [7.246, 3.088, 6.285], [4.482, 1.883, 6.39], [7.182, 4.684, 6.568], [7.512, 3.722, 11.996], [4.869, 0.248, 9.552], [0.291, 10.341, 8.049], [3.583, 8.041, 5.932], [9.866, 8.601, 6.343], [5.073, 6.066, 6.496], [10.054, 2.414, 5.986], [10.097, 4.205, 11.693], [5.079, 7.481, 12.361], [4.724, 1.818, 9.519], [3.282, 2.228, 10.479], [5.875, 2.416, 5.706], [7.478, 7.368, 6.534], [3.532, 6.531, 6.536], [8.811, 2.454, 8.616], [5.756, 8.446, 11.271], [6.568, 6.095, 7.071], [8.666, 3.73, 9.552], [2.51, 10.144, 10.427], [3.468, 3.813, 11.235], [2.935, 6.519, 8.057], [3.58, 4.754, 9.93], [10.207, 0.818, 5.648], [3.209, 9.513, 6.52], [4.759, 3.711, 12.189], [10.15, 10.381, 11.929], [3.196, 0.867, 12.716], [2.142, 4.172, 12.055], [8.959, 1.143, 9.496], [2.65, 5.409, 5.723], [6.499, 6.269, 8.692], [5.922, 2.495, 10.33], [4.184, 0.282, 6.144], [2.167, 3.931, 6.264], [1.128, 5.559, 9.988], [8.343, 9.506, 8.161], [10.048, 2.59, 7.596], [7.702, 6.792, 9.67], [5.08, 8.68, 14.589], [9.527, 10.202, 9.058], [8.251, 5.871, 10.846], [0.786, 3.398, 5.56], [4.161, 7.697, 13.717], [2.343, 0.904, 11.416], [9.946, 9.548, 10.492], [4.556, 8.378, 10.161], [0.886, 5.187, 11.593], [2.064, 4.099, 7.898], [3.74, 9.592, 9.563], [1.231, 1.946, 14.628], [1.741, 9.798, 5.924], [8.648, 4.335, 11.037], [8.673, 8.107, 7.367], [3.147, 9.31, 8.122], [0.204, 9.594, 13.219], [6.233, 9.816, 11.969], [7.215, 0.245, 12.882], [3.262, 2.797, 5.859], [2.335, 5.307, 8.969], [7.097, 8.025, 10.488], [7.512, 10.086, 14.321], [6.149, 2.879, 11.931], [8.68, 0.552, 12.229], [0.245, 10.005, 6.459], [4.064, 2.92, 24.165], [5.225, 2.827, 20.626], [8.014, 5.169, 17.223], [1.622, 2.919, 24.226], [9.048, 1.372, 20.024], [2.771, 4.668, 23.8], [9.271, 8.168, 22.211], [0.816, 9.882, 18.415], [0.183, 6.418, 22.701], [9.312, 9.924, 24.162], [5.528, 4.606, 18.53], [2.848, 3.204, 19.844], [10.217, 8.063, 18.381], [4.877, 9.977, 20.483], [8.257, 3.23, 19.631], [9.311, 2.923, 24.164], [6.87, 2.921, 24.219], [2.77, 1.168, 23.799], [6.551, 1.171, 22.401], [10.627, 6.527, 20.63], [8.017, 4.67, 23.793], [4.292, 4.637, 20.023], [1.622, 9.917, 24.224], [0.185, 2.92, 22.696], [9.274, 1.177, 22.208], [1.251, 2.706, 18.649], [3.833, 1.374, 20.161], [7.402, 8.743, 19.764], [2.095, 0.784, 19.289], [10.192, 1.213, 18.365], [2.77, 8.167, 23.802], [4.766, 1.035, 18.36], [1.271, 6.61, 18.377], [5.433, 6.421, 22.691], [6.547, 4.671, 22.402], [8.018, 8.169, 23.794], [7.079, 8.988, 17.086], [6.928, 8.394, 15.263], [4.023, 1.171, 22.214], [4.191, 6.12, 14.191], [6.871, 6.421, 24.217], [4.064, 9.923, 24.171], [9.195, 8.015, 20.131], [4.022, 8.174, 22.214], [3.856, 7.968, 20.027], [8.02, 1.171, 23.791], [1.299, 1.17, 22.41], [0.186, 9.918, 22.695], [2.99, 6.125, 19.397], [9.495, 4.725, 20.095], [3.687, 0.252, 16.259], [5.433, 2.92, 22.692], [6.363, 1.64, 12.912], [0.519, 3.143, 16.88], [2.161, 8.498, 19.062], [1.297, 4.671, 22.414], [1.624, 6.418, 24.232], [4.066, 6.421, 24.168], [10.147, 9.947, 20.388], [6.872, 9.921, 24.219], [1.489, 6.412, 16.482], [5.23, 6.461, 20.579], [9.268, 4.676, 22.209], [4.02, 4.674, 22.212], [9.312, 6.42, 24.173], [8.226, 6.222, 19.846], [1.299, 8.165, 22.413], [6.229, 9.862, 18.68], [5.432, 9.921, 22.696], [8.387, 4.928, 15.333], [10.578, 2.799, 20.541], [6.549, 8.172, 22.402], [10.299, 5.059, 14.774], [0.541, 4.744, 18.815], [0.743, 1.104, 11.53], [2.642, 8.192, 13.803], [6.57, 6.587, 18.348], [4.146, 4.561, 15.982], [0.346, 7.298, 14.446], [5.364, 2.138, 16.284], [1.83, 4.032, 15.377], [2.283, -0.094, 14.531], [6.344, 4.774, 14.628], [8.405, 7.093, 14.858], [4.165, 1.512, 16.928], [9.986, 1.475, 15.816], [2.988, 2.461, 17.239], [4.928, 8.258, 18.468], [6.974, 3.056, 17.666], [5.12, 5.451, 15.273], [0.809, 6.459, 12.488], [7.493, 0.924, 18.853], [8.283, 2.955, 15.764], [0.752, 10.026, 16.446]]}, "notes_on_the_results": {"known_limit": "Where our DFT code holds a lanthanide's 4f shell in the core, it uses pslibrary's PAW files with an added f projector. That projector was set by agreement with VASP, so a repeat in VASP isn't wholly independent. "}, "run_times": ["melt and quench of 2 cells with the learned potential PET-MAD, 64 runs (166 atoms): 2,978 to 6,451 s each on 4 vCPUs (AMD EPYC, Intel Xeon).", "r²SCAN relaxation in our DFT code, 128 runs (166 atoms): 169 to 1,270 s each on 16 vCPUs (AMD EPYC, Intel Xeon).", "HSE06 single point in our DFT code, 3 runs (166 atoms): 434 to 578 s each on 16 vCPUs (AMD EPYC)."]}